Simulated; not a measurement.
{"material": "amorphous Hf₂Si₂O₅N₂", "defect": "Hf in place of Si", "method": "These results are calculated by density functional theory, in the hybrid HSE06 unless a key names another functional. The film is modelled by 6 periodic cells, with no surface, which were chosen from 12 for a low energy, a wide gap and few dangling bonds. First the learned potential PET-MAD-S 1.6 quenched them from the melt at about 70 K/ps, with springs to keep hot anions from pairing. r²SCAN then aged each by keeping whichever of over 100 local disturbances lowered it, and r²SCAN+rVV10 relaxed it to zero stress. Plain r²SCAN then relaxed its atoms once more. Each site is a random Si atom of a cell. The film only relaxes about the defect, and isn't melted or annealed with it, so an impurity that was there during growth may be bonded otherwise. Our plane-wave PAW DFT code relaxed each charge at fixed volume and spin, first in r²SCAN (500 eV) from distorted starts and from the neighbouring charges' structures, and then in HSE06 (450 eV) from the best of those, at Γ. Spin–orbit coupling and zero-point motion are left out. Charged cells have Kumagai and Oba's correction, and vertical levels that of Gake et al., both in our own code, with the film's dielectric constants from perturbation theory in r²SCAN, at Γ in one to three of its cells.", "known_error": "In our tests, mostly on vacancies, H and main-group guests in oxides and nitrides, a site's thermodynamic level in HSE06 moved by 0.05 eV in VASP at the same structures (root mean square), by 0.2 in a cell four times as large, and by 0.2 with 60% more starts, which moved a mean of six sites by 0.1. Most hardly moved, and a few by 1 eV or more. Those starts moved HSE06's vertical levels by 0.4 eV, and formation energies in both HSE06 and r²SCAN by 0.2, apart from two sites in Si₃N₄. Where we compared them, HSE06's gaps of such cells lay from about 1.5 eV under measured ones (SiO₂ and AlN) to about 1 over (Nb₂O₅), so whether a level near an edge is in a real film's gap isn't settled.", "check_against_measurements": "We found no measured level of an identified defect in an amorphous nitride. In HSE06, eleven vertical levels in amorphous oxides were 0.9 eV from measured absorption, photoemission and detrapping energies (root mean square), which misses our bar of 0.6, though an absorption also has the attraction that these leave out. The error in a change was 1.2 eV, against 2.1 for predicting none. HSE06's thermodynamic levels in two silicate glasses failed against redox potentials in melts: under 80% of pairs were in order, and changes were worse than predicting none. A melt compensates each charge and these cells don't, and the errors follow the defect's charge, by about 1 eV for each unit.", "definitions": "A level is the Fermi level at which two relaxed charges are equal in energy, whatever barrier lies between them. A vertical level keeps the atoms of its first charge, and has no attraction between electron and hole. Each method's edges are its own highest filled and lowest empty levels of the same cell with nothing added. They can be tail states, and they and the film's own traps can lie on the miscoordinated atoms that a fast quench leaves. U is the level at which a charge gains an electron less that at which it loses one. It is given only at sites where every carrier is on or beside the defect, and the spin on the Hf changes in both steps with no bond between anions made or broken, so its mean needn't be the difference of the mean levels. A carrier counts as spread if under about half of it lies in a sphere of 15 atoms' volume. So small a cell can't hold a shallow, hydrogen-like state. A state with no unpaired electron is spin-restricted. Each method has its own state of each charge, which is the lowest that it found, except that one with a spread carrier has to be 0.7 eV lower to count, and one with a carrier trapped elsewhere 0.5 eV. Charges that weren't tried can be lower, as the film itself can trap further carriers. A bond is any contact within 0.45 Å of the covalent radii's sum that no third atom bridges at over 80°. Formation energies have the Fermi level at the method's own valence edge, and exchange atoms with hcp Hf and Si. They leave out what the glass itself gained, where undoing the defect shows a gain. If the Hf held all the change, its formal valence would be the charge plus 4. An atom's spin or share is that in its Voronoi cell.", "charges_tried": ["+1", "0", "−1"], "site": "3 of 6", "place_angstrom": [0.38, 0.22, 2.14], "bonds_of_the_Si_that_was_there_in_r2scan": "O at 1.60, O at 1.63, O at 1.69, N at 1.69 Å", "the_host_cells_atoms_by_number_of_bonds_in_r2scan": {"Hf": {"5": 3, "6": 10, "7": 6, "8": 1}, "N": {"3": 8, "4": 12}, "O": {"2": 19, "3": 29, "4": 2}, "Si": {"4": 20}}, "structure_before_relaxing_made_from_the_r2scan_host": {"lattice_angstrom": [[11.173, -0.176, -0.069], [-0.179, 10.905, -0.076], [-0.07, -0.076, 11.481]], "positions_angstrom": {"Hf1": [9.82, 8.28, 0.69], "Hf2": [6.39, 10.63, 3.7], "Hf3": [3.21, 0.43, 2.74], "Hf4": [1.34, 8.07, 3.59], "Hf5": [1.79, 8.19, 10.33], "Hf6": [5.56, 7.29, 6.98], "Hf7": [5.02, 3.92, 2.46], "Hf8": [0.6, 6.17, 7.95], "Hf9": [10.5, 5.46, 2.31], "Hf10": [8.42, 5.91, 7.16], "Hf11": [3.77, 10.14, 5.66], "Hf12": [1.84, 3.45, 2.27], "Hf13": [9.34, 8.34, 8.86], "Hf14": [0.58, 10.73, 4.97], "Hf15": [7.4, 6.37, 3.82], "Hf16": [4.96, 10.08, 8.61], "Hf17": [9.96, 3.58, 8.81], "Hf18": [3.8, 6.68, 1.12], "Hf19": [6.39, 7.44, 10.22], "Hf20": [0.14, 4.32, 5.33], "N21": [3.0, 10.17, 9.88], "N22": [1.26, 10.11, 2.89], "N23": [10.41, 0.23, 6.31], "N24": [4.33, 10.01, 3.67], "N25": [6.77, 5.69, 5.77], "N26": [5.77, 7.52, 0.62], "N27": [3.21, 7.57, 2.92], "N28": [-0.15, 3.75, 3.24], "N29": [8.05, 8.77, 10.76], "N30": [10.16, 4.67, 6.95], "N31": [0.41, 4.94, 9.56], "N32": [5.6, 9.84, 10.6], "N33": [5.9, 3.23, 7.0], "N34": [0.13, 6.4, 4.53], "N35": [2.65, 0.86, 4.87], "N36": [6.21, 8.26, 3.45], "N37": [6.58, 3.26, 1.05], "N38": [10.32, 7.41, 7.2], "N39": [2.17, 6.42, 11.23], "N40": [5.38, 3.5, 9.83], "O41": [4.33, 7.89, 5.35], "O42": [5.39, 3.59, 4.41], "O43": [4.85, 5.0, 0.46], "O44": [5.8, 5.7, 2.91], "O45": [6.05, 0.85, 8.27], "O46": [3.55, 0.02, 7.58], "O47": [10.53, 1.79, 8.65], "O48": [4.35, 5.33, 6.32], "O49": [3.27, 4.53, 8.61], "O50": [7.12, 5.39, 10.91], "O51": [9.33, 2.32, 4.76], "O52": [8.28, 7.71, 2.04], "O53": [7.72, 0.86, 0.13], "O54": [3.26, 2.95, 6.56], "O55": [5.73, 0.74, 5.55], "O56": [3.17, 4.92, 2.18], "O57": [9.19, 3.77, 10.67], "O58": [1.89, 7.54, 8.53], "O59": [3.61, 2.39, 2.49], "O60": [2.57, 3.73, 10.94], "O61": [8.31, -0.14, 4.65], "O62": [9.6, 10.22, 8.66], "O63": [3.36, 8.66, 0.29], "O64": [2.17, 3.65, 4.31], "O65": [8.97, 2.17, 2.0], "O66": [6.62, 1.28, 2.65], "O67": [8.96, 6.23, 9.4], "O68": [0.69, 4.64, 0.92], "O69": [8.75, 5.17, 3.04], "O70": [10.76, 0.79, 3.36], "O71": [9.62, 6.13, 0.47], "O72": [10.89, 8.16, 10.39], "O73": [1.35, 1.44, 1.63], "O74": [0.79, 2.49, 5.97], "O75": [1.96, 9.22, 5.37], "O76": [1.73, 5.15, 6.59], "O77": [4.94, 7.91, 8.85], "O78": [6.12, 5.7, 8.39], "O79": [7.99, 1.48, 6.75], "O80": [5.44, 9.36, 6.83], "O81": [8.77, 7.02, 5.28], "O82": [7.54, 7.78, 7.85], "O83": [10.33, 10.18, 1.06], "O84": [6.92, 9.84, 1.54], "O85": [10.72, 8.76, 4.64], "O86": [3.07, 1.92, 9.27], "O87": [7.95, 4.03, 8.35], "O88": [1.12, 0.15, 8.35], "O89": [0.06, 7.61, 2.02], "O90": [4.17, 0.23, 1.01], "Si91": [2.61, 0.43, 8.86], "Si92": [5.66, 4.38, 5.75], "Si93": [6.31, 4.06, 8.46], "Si94": [2.3, 2.42, 5.38], "Si95": [6.02, 4.16, 11.29], "Si96": [10.72, 0.36, 7.96], "Si97": [9.03, 0.92, 5.64], "Si98": [1.39, 4.95, 10.96], "Si99": [10.34, 7.39, 5.42], "Si100": [8.78, 5.3, 10.76], "Si101": [3.14, 4.48, 7.02], "Si102": [9.96, 2.28, 3.25], "Si103": [7.15, 10.2, -0.09], "Si104": [4.07, 10.05, -0.21], "Si105": [6.72, 8.21, 1.81], "Si106": [4.5, 8.25, 3.76], "Si107": [7.47, 1.9, 1.4], "Si108": [3.61, 3.38, 9.73], "Si109": [6.37, 1.56, 6.84], "Hf110": [0.38, 0.22, 2.14]}}, "gap_in_hse06_ev": 4.3, "gap_in_r2scan_ev": 3.34, "levels": [{"charges": "+1/0", "above_valence_edge_in_hse06_ev": 0.9, "below_conduction_edge_in_hse06_ev": 3.4, "above_valence_edge_in_r2scan_ev": 0.34, "notes_on_hse06": ["Here a carrier lies mainly on the film's atoms beyond the defect's first neighbours at charge +1, in a trap that the film has anyway or that the defect made."]}, {"charges": "0/−1", "above_valence_edge_in_hse06_ev": 3.41, "below_conduction_edge_in_hse06_ev": 0.89, "above_valence_edge_in_r2scan_ev": 2.68}], "vertical_levels": [{"from_charge": "−1", "to_charge": "0", "above_valence_edge_in_hse06_ev": 1.62, "below_conduction_edge_in_hse06_ev": 2.68}], "states_in_hse06": [{"charge": "+1", "unpaired_electrons": 1, "carriers": "some trapped elsewhere in the film", "lowest_of_the_charges_tried_at_fermi_levels": "below 0.90 eV", "formation_energy_in_r2scan_ev": -0.47, "correction_included_in_hse06_ev": 0.38, "bonds_of_the_added_Hf": "O at 1.91, O at 1.94, N at 1.97, O at 1.98 Å", "atoms_with_most_spin": [{"atom": "N26", "spin": 0.81, "from_the_added_atom_angstrom": 6.6, "bonds": "Si at 1.75, Hf at 2.22, Hf at 2.26 Å"}], "unpaired_electrons_tried_in_either_method": [1], "starts": {"HSE06": 3, "r²SCAN": 9}, "largest_force_ev_per_angstrom": 0.017, "relaxed_positions_of_atoms_that_moved_over_0.15_angstrom": {"Hf1": [9.77, 8.12, 0.6], "Hf19": [6.51, 7.32, 9.96], "O42": [5.54, 3.67, 4.38], "O51": [9.19, 2.39, 4.82], "O70": [10.74, 0.92, 3.57], "O71": [9.58, 5.99, 0.49], "O73": [1.57, 1.66, 1.5], "O83": [9.87, 10.02, 0.83], "Hf110": [0.15, 0.39, 1.88]}}, {"charge": "0", "unpaired_electrons": 0, "lowest_of_the_charges_tried_at_fermi_levels": "above 0.90 eV and below 3.41 eV", "formation_energy_in_r2scan_ev": -0.13, "bonds_of_the_added_Hf": "O at 1.91, O at 1.93, N at 1.97, O at 1.98 Å", "unpaired_electrons_tried_in_either_method": [0], "starts": {"HSE06": 1, "r²SCAN": 9}, "largest_force_ev_per_angstrom": 0.033, "relaxed_positions_of_atoms_that_moved_over_0.15_angstrom": {"Hf1": [9.74, 8.12, 0.61], "O51": [9.15, 2.37, 4.8], "O59": [3.69, 2.43, 2.62], "O65": [9.1, 2.06, 2.0], "O70": [10.75, 0.92, 3.59], "O73": [1.55, 1.68, 1.51], "O83": [9.91, 10.03, 0.79], "Si102": [9.91, 2.36, 3.38], "Hf110": [0.15, 0.4, 1.9]}}, {"charge": "−1", "unpaired_electrons": 1, "carriers": "on or beside the defect", "lowest_of_the_charges_tried_at_fermi_levels": "above 3.41 eV", "formation_energy_in_r2scan_ev": 2.56, "correction_included_in_hse06_ev": -0.15, "bonds_of_the_added_Hf": "O at 1.94, N at 1.95, O at 2.00, O at 2.11 Å", "atoms_with_most_spin": [{"atom": "Hf1", "spin": 0.37, "from_the_added_atom_angstrom": 3.2, "bonds": "O at 2.10, O at 2.11, O at 2.12, O at 2.19, N at 2.29, O at 2.30 Å"}, {"atom": "Hf110", "spin": 0.32}], "unpaired_electrons_tried_in_either_method": [1], "starts": {"HSE06": 1, "r²SCAN": 9}, "largest_force_ev_per_angstrom": 0.041, "relaxed_positions_of_atoms_that_moved_over_0.15_angstrom": {"Hf1": [9.94, 8.12, 0.46], "Hf5": [1.71, 8.35, 10.46], "Hf8": [0.59, 6.35, 8.12], "Hf19": [6.52, 7.29, 10.16], "N32": [5.61, 10.0, 10.62], "O53": [7.87, 0.82, 0.16], "O58": [1.92, 7.68, 8.62], "O61": [8.28, -0.25, 4.75], "O66": [6.77, 1.23, 2.67], "O67": [8.68, 6.28, 9.43], "O72": [10.77, 7.7, 9.98], "O73": [1.49, 1.62, 1.56], "O76": [1.72, 5.29, 6.7], "O82": [7.53, 7.76, 7.7], "O83": [11.55, 9.44, 0.12], "Hf110": [0.29, 0.09, 1.69]}}]}